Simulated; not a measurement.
{"formula": "La6GeSe2S3", "space_group": "C2/m", "property": "relaxed structure and formation energy", "method": {"name": "r²SCAN+rVV10", "program": "dft"}, "notes": ["A learned potential took the relaxation's first steps, and DFT finished it. No distortion of lower symmetry was looked for, except any that an order of spins or orbitals brings, so the crystal may be unstable against one.", "The hull is built from a list of measured and predicted phases of these elements, in the same method. Most of those were relaxed by a learned potential and then loosely by DFT, which in a few left the potential's cell as it was.", "The states at the Fermi level are averaged over about 0.1 eV.", "A label such as La1 counts that element's sites, in the structure's order.", "The formation energy is relative to double hcp La, diamond Ge, trigonal Se and orthorhombic S₈.", "Our list of phases has no other structure of this formula, so none was compared."], "values": {"formation_energy_eV_per_atom": -2.18, "energy_above_hull_meV_per_atom": 17, "cohesive_energy_eV_per_atom": 5.85, "band_gap_eV": 0.0, "states_at_fermi_level_per_eV_per_atom": 0.39, "unenhanced_sommerfeld_coefficient_mJ_per_K2_per_mol_of_atoms": 0.91, "density_g_per_cm3": 5.92, "volume_Å3_per_atom": 27.13, "magnetic_order": "none", "dimensions_of_bonding": 3, "is_polar": false, "nearest_neighbours_Å": {"La–S": 2.92, "La–Ge": 2.99, "La–Se": 3.05}, "neighbours": {"La1": "3 S (1 at 2.92 and 2 at 2.94 Å) and 3 Se at 3.05 Å [LaS₃Se₃ octahedron, angles 86 to 93°]", "La2": "3 S (2 at 2.96 and 1 at 3.01 Å), 1 Ge at 2.99 Å and 2 Se at 3.07 Å", "La3": "3 S (1 at 2.98 and 2 at 3.00 Å), 2 Ge at 3.01 Å and 1 Se at 3.08 Å [LaS₃Se, with angles of 89, 90, 91 and 180°]", "Ge": "6 La (2 at 2.99 and 4 at 3.01 Å) [octahedron]", "Se": "6 La (3 at 3.05, 2 at 3.07 and 1 at 3.08 Å)", "S1 and S2": "6 La at 2.92 to 3.01 Å"}, "lowest_mixture_of_other_formulas": [{"formula": "LaS", "space_group": "Fm-3m", "share_of_atoms": 0.5, "formation_energy_eV_per_atom": -2.466, "structure_is_from": "the Materials Project"}, {"formula": "La3GeSe2", "space_group": "Immm", "share_of_atoms": 0.5, "formation_energy_eV_per_atom": -1.928, "structure_is_from": "OQMD"}], "energy_above_that_mixture_meV_per_atom": 17}, "structure": {"cell": {"a": 18.5, "b": 4.26, "c": 8.479, "beta": 103.05}, "sites": [["La", "4i", 0.1619, 0, 0.5907], ["La", "4i", 0.1661, 0, 0.0744], ["La", "4i", 0.4984, 0, 0.2498], ["Ge", "2a", 0, 0, 0], ["Se", "4i", 0.3309, 0, 0.6634], ["S", "2c", 0, 0, 0.5], ["S", "4i", 0.3328, 0, 0.1681]], "relaxed_in": "r²SCAN+rVV10", "before_relaxation": {"source": "a calculated one from the Alexandria database", "space_group": "C2/m", "cell": {"a": 18.554, "b": 4.264, "c": 8.517, "beta": 103.05}, "sites": [["La", "4i", 0.1617, 0, 0.591], ["La", "4i", 0.1666, 0, 0.0733], ["La", "4i", 0.4982, 0, 0.2509], ["Ge", "2a", 0, 0, 0], ["Se", "4i", 0.3311, 0, 0.664], ["S", "2c", 0, 0, 0.5], ["S", "4i", 0.3329, 0, 0.1687]]}}, "notes_on_the_results": {"notes": ["Through its 3 Se and 3 S, La1 shares edges with 12 La, and corners with 6 La (La–S/Se–La 177 to 180°). Through its 2 Se and 3 S, La2 shares edges with 8 La, and corners with 9 La (La–S/Se–La 89 to 178°). Through its 1 Se and 3 S, La3 shares edges with 5 La, and corners with 10 La (La–S/Se–La 89 to 180°). That count leaves out Ge.", "No lower state came from starting with parallel or opposed spins."], "on_the_method": {"known_error": "On compounds with a large volume per atom in our tests, it missed measured formation enthalpies by 0.06 eV per atom and volumes by 1.7% on average. Its competing phases and elements may have used any of our builds. Put on one zero, their energies agreed within 0.13 meV per atom in nine of ten, but about one magnetic run in fifty ended in another state."}}, "run_times": {"relaxation_and_ground_state": ["The learned potential PET-MAD, first guess at the structure, which DFT may not use (12 atoms): 14 s on 4 vCPUs (AMD EPYC).", "r²SCAN+rVV10 single point (12 atoms, 36 k-points, spin-polarised): 23 s on 4 vCPUs (AMD EPYC).", "r²SCAN+rVV10 single point, 11 runs: from 7 s (12 atoms, 120 k-points, light settings) to 62 s (12 atoms, 120 k-points, spin-polarised, light settings) on 16 vCPUs, summing to 3.7 min.", "r²SCAN+rVV10 relaxation (12 atoms, 135 k-points, 4 steps): 17 s on 16 vCPUs (AMD EPYC).", "r²SCAN+rVV10 single point with band energies (12 atoms, 162 k-points, bands at 225 k-points): 20 s on 16 vCPUs (AMD EPYC).", "Together these used 71 vCPU-minutes."]}}